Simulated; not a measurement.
{"formula": "BaZn3V2O8(OH)2", "space_group": "R-3m", "property": "relaxed structure and formation energy", "method": {"name": "r²SCAN", "program": "dft", "known_error": "On oxides and halides in our tests, it missed measured formation enthalpies by 0.07 eV per atom and volumes by 1% on average. Its competing phases and elements may have used any of our builds. Put on one zero, their energies agreed within 0.13 meV per atom in nine of ten, but about one magnetic run in fifty ended in another state."}, "notes": ["The hull is built from a list of measured and predicted phases of these elements, in the same method. Most of those were relaxed by a learned potential and then loosely by DFT, which in a few left the potential's cell as it was.", "In our tests the cohesive energies of 22 transition metals missed by 0.4 eV per atom on average, and a compound carries its elements' errors in proportion.", "A label such as O1 counts that element's sites, in the structure's order.", "Our list of phases has no other structure of this formula, so none was compared.", "In our tests on thirteen oxides of pentavalent V, the gap in r²SCAN was from 13% narrower than the measured one to 30% wider, and more often wider."], "caution": "Some of these results are doubtful; see the notes after them.", "values": {"formation_energy_eV_per_atom": -2.181, "energy_above_hull_meV_per_atom": 0, "cohesive_energy_eV_per_atom": 4.9, "band_gap_eV": 3.27, "gap_is_direct": false, "least_direct_gap_eV": 3.44, "density_g_per_cm3": 4.65, "volume_Å3_per_atom": 11.85, "magnetic_order": "none", "dimensions_of_bonding": 3, "is_polar": false, "nearest_neighbours_Å": {"O–H": 1.0, "V–O": 1.67, "Zn–O": 1.94, "Ba–O": 2.82}, "neighbours": {"Ba": "12 O (6 at 2.82 and 6 at 3.43 Å)", "Zn": "6 O (2 at 1.94 and 4 at 2.18 Å, the nearest two 180° apart) [ZnO₆ octahedron, uneven bonds, angles 87 to 93°]", "V": "4 O (1 at 1.67 and 3 at 1.74 Å) [VO₄ tetrahedron]", "O1": "1 H at 1.00 Å and 3 Zn at 1.94 Å", "O2": "1 H at 1.57 Å (bonded to another atom), 1 V at 1.67 Å and 3 Ba at 3.43 Å", "O3": "1 V at 1.74 Å, 2 Zn at 2.18 Å and 1 Ba at 2.82 Å", "H": "1 O at 1.00 Å, facing 1 O at 1.57 Å (O–H···O 180°)"}, "shortest_distances_of_other_pairs_Å": {"Zn–Zn": 2.97, "Zn–V": 3.49, "V–V": 3.68, "Ba–V": 3.81, "Ba–Zn": 3.89}, "lowest_mixture_of_other_formulas": [{"formula": "Zn2VO4(OH)", "space_group": "Pnma", "share_of_atoms": 0.5, "formation_energy_eV_per_atom": -1.927, "structure_is_from": "the Materials Project"}, {"formula": "Ba2ZnV2O8", "space_group": "P2_1/c", "share_of_atoms": 0.361, "formation_energy_eV_per_atom": -2.838, "structure_is_from": "the Materials Project"}, {"formula": "Zn(OH)2", "space_group": "P2_12_12_1", "share_of_atoms": 0.139, "formation_energy_eV_per_atom": -1.282, "structure_is_from": "the Materials Project"}], "energy_above_that_mixture_meV_per_atom": -15}, "measured": ["Measured at 293 K: a = 5.973 Å and c = 20.989 Å (Hadrane et al., Dalton Transactions, 2023; COD 7714351). The relaxed volume is 1.3% smaller. In the measured cell, the relaxed fractional coordinates put every atom but H within 0.07 Å of its measured place, and every H within 0.18 Å. A measured place of H is often rough, above all where it was found with X-rays, which hardly see H and put it too near the atom that it is bonded to.", "Measured: volume 12.01 Å³/atom (293 K, diffraction)."], "structure": {"cell": {"a": 5.941, "c": 20.941}, "sites": [["Ba", "3a", 0, 0, 0], ["Zn", "9d", 0.5, 0, 0.5], ["V", "6c", 0, 0, 0.4121], ["O", "6c", 0, 0, 0.2102], ["O", "6c", 0, 0, 0.3326], ["O", "18h", 0.1607, 0.8393, 0.562], ["H", "6c", 0, 0, 0.2577]], "relaxed_in": "r²SCAN", "before_relaxation": {"source": "a measured one from the Crystallography Open Database", "space_group": "R-3m", "cell": {"a": 5.973, "c": 20.989}, "sites": [["Ba", "3a", 0, 0, 0], ["Zn", "9d", 0.5, 0, 0.5], ["V", "6c", 0, 0, 0.4112], ["O", "6c", 0, 0, 0.2098], ["O", "6c", 0, 0, 0.3318], ["O", "18h", 0.1575, 0.8425, 0.5646], ["H", "6c", 0, 0, 0.2494]]}}, "notes_on_the_results": {"notes": ["DFT reaches this structure both by itself and after a learned potential has taken the relaxation's first steps. Its relaxation looked for no distortion of lower symmetry, except any that an order of spins or orbitals brings. A separate calculation of its harmonic phonons, in the same method, gave an imaginary mode. That may mean that the crystal would distort at 0 K. These values are for the structure as given.", "Through its 12 O, Ba shares edges with 6 Ba, 6 Zn and 6 V. Through its 6 O, Zn shares edges with 2 Ba and 4 Zn, and corners with 4 V. Through its 4 O, V shares edges with 3 Ba, and corners with 6 Zn.", "The formation energy is relative to bcc Ba, hcp Zn, bcc V, O₂ molecules and H₂ molecules.", "The relaxed crystal is itself among the listed phases, and the Materials Project or the COD lists a sample in its space group.", "No moments survive from a start with parallel spins.", "The band gap is indirect, from the zone-boundary point k = (0, 0, 1.5) to the zone-boundary point k = (0.5, 0, 0.5). The least direct gap lies at a point near k = (0.14, 0, 1.4). Here k is in the reciprocal axes of the conventional cell."]}, "run_times": {"relaxation_and_ground_state": ["r²SCAN single point, 3 runs (18 atoms): from 11 s (50 k-points, spin-polarised) to 15 s (196 k-points) on 4 vCPUs (AMD EPYC), summing to 37 s.", "r²SCAN relaxation, 2 runs (18 atoms, 7 steps): 14 s (36 k-points) and 15 s (50 k-points) on 4 vCPUs (AMD EPYC).", "r²SCAN single point with band energies, 3 runs (18 atoms, 50 k-points): from 11 s (bands at 11 k-points) to 17 s (bands at 37 k-points) on 4 vCPUs (AMD EPYC), summing to 43 s.", "Together these used 7.3 vCPU-minutes."]}}